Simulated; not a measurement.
{"series": "Ti through sheets with a six-atom hole (one ring) whose 6 rim atoms each carry one H", "what_changes": "the sheet", "about": "These values are gathered from the members' own records, and the series may have further members that aren't given here. A pair of members is compared in the methods that have both. The methods disagree on it if two put it in opposite orders, each by more than any stated margin, and it's otherwise too close to tell if one is within that margin. Signs are counted likewise. A percentage is null where the mean size is within the margin. Agreement between methods doesn't show that they're right.", "quantities": [{"quantity": "the barrier for one neutral atom to pass through, from where it lands on the upper face (0 where it falls into the opening; a low one can hide a deep trap, as it leaves out the energy to get away), in eV", "methods_and_checks": ["Plane-wave PAW DFT in our DFT code, on a neutral, free-standing sheet. r²SCAN+rVV10 (in TaS₂ and NbS₂, rev-vdW-DF2) relaxed the minima and paths, which the learned potential PET-MAD-S 1.6 proposed, and the other functionals are single points at its structures. The barriers are unchecked, as we found no measured one for a metal's passage through a known opening. Against related measurements, mostly on supported sheets or bulk crystals, r²SCAN+rVV10 missed two of our marks. Taking a top under the free atom's energy plus 0.3 eV as passable, it gave 4 of 5 reported outcomes (3 of them inferred with DFT's help), but not the only one that was blocked, Au at bilayer silica. For K on graphene it gave a binding 46% (0.46 eV) stronger, and a height just over 7% lower, than those on graphite, against marks of 25% and 7%. It met our marks on 6 bond lengths in graphene's holes (1.2% off on average; 4 are EXAFS fits of N-doped carbon powders) and on adatoms' sites and magnetism (5 of 6 right, but not Co's site). The search can miss a lower path or minimum. A second one, with other random starts and twice the effort, moved 5 of 58 random cases' barriers by over 0.1 eV: one down by 0.4 eV (53%), and four up by 8 to 14%. Another learned potential led DFT to a barrier over 0.1 eV lower in 2 of 27 (by 4 to 5%), and to such a deeper minimum in 1 of 28 (by 7% of its binding). Cells about twice as large moved 10 barriers by 0.05 eV on average (1.5% of their mean, but 45% of the smallest), and their binding energies by up to 7%, though the cases that depend most on the k-mesh weren't among them. In 4 cases VASP, on the same structures, differed by up to 0.02 eV in the barrier (at most 8%) and up to 0.13 eV in the binding energy (29% of that one)."], "members": [{"member": "graphene", "r²SCAN+rVV10": 1.04, "HSE06+rVV10": 1.27, "rev-vdW-DF2": 1.02, "RPBE": 1.07}, {"member": "monolayer h-BN", "note": "In r²SCAN+rVV10 the cell's moment is 4 μB at the upper landing and 2 at the top, so the barrier assumes that the spin changes freely on the way. One end of the highest band was in another electronic state than its minimum, and 0.19 eV from it.", "r²SCAN+rVV10": 0.64, "HSE06+rVV10": 0.71, "rev-vdW-DF2": 0.31, "RPBE": 0.36}], "agreement": {"margin": 0.1, "all methods": {"on_each_member's_sign": {"agree": 2, "disagree": 0}, "on_each_pair's_order": {"agree": 1, "disagree": 0}}, "HSE06+rVV10 against r²SCAN+rVV10": {"on_each_member's_sign": {"agree": 2, "disagree": 0}, "on_each_pair's_order": {"agree": 1, "disagree": 0}, "mean_difference": 0.15, "mean_absolute_difference_as_percent_of_the_mean_size": 17.9, "mean_absolute_difference_in_changes_between_members_as_percent_of_their_mean_size": 40.0}, "rev-vdW-DF2 against r²SCAN+rVV10": {"on_each_member's_sign": {"agree": 2, "disagree": 0}, "on_each_pair's_order": {"agree": 1, "disagree": 0}, "mean_difference": -0.175, "mean_absolute_difference_as_percent_of_the_mean_size": 20.8, "mean_absolute_difference_in_changes_between_members_as_percent_of_their_mean_size": 77.5}, "RPBE against r²SCAN+rVV10": {"on_each_member's_sign": {"agree": 2, "disagree": 0}, "on_each_pair's_order": {"agree": 1, "disagree": 0}, "mean_difference": -0.125, "mean_absolute_difference_as_percent_of_the_mean_size": 18.5, "mean_absolute_difference_in_changes_between_members_as_percent_of_their_mean_size": 77.5}}}, {"quantity": "the atom's binding energy in the deepest minimum that was found at the opening with the sheet's atoms in their places, from the free atom (positive where it binds), in eV", "methods_and_checks": ["Plane-wave PAW DFT in our DFT code, on a neutral, free-standing sheet. r²SCAN+rVV10 (in TaS₂ and NbS₂, rev-vdW-DF2) relaxed the minima and paths, which the learned potential PET-MAD-S 1.6 proposed, and the other functionals are single points at its structures. The barriers are unchecked, as we found no measured one for a metal's passage through a known opening. Against related measurements, mostly on supported sheets or bulk crystals, r²SCAN+rVV10 missed two of our marks. Taking a top under the free atom's energy plus 0.3 eV as passable, it gave 4 of 5 reported outcomes (3 of them inferred with DFT's help), but not the only one that was blocked, Au at bilayer silica. For K on graphene it gave a binding 46% (0.46 eV) stronger, and a height just over 7% lower, than those on graphite, against marks of 25% and 7%. It met our marks on 6 bond lengths in graphene's holes (1.2% off on average; 4 are EXAFS fits of N-doped carbon powders) and on adatoms' sites and magnetism (5 of 6 right, but not Co's site). The search can miss a lower path or minimum. A second one, with other random starts and twice the effort, moved 5 of 58 random cases' barriers by over 0.1 eV: one down by 0.4 eV (53%), and four up by 8 to 14%. Another learned potential led DFT to a barrier over 0.1 eV lower in 2 of 27 (by 4 to 5%), and to such a deeper minimum in 1 of 28 (by 7% of its binding). Cells about twice as large moved 10 barriers by 0.05 eV on average (1.5% of their mean, but 45% of the smallest), and their binding energies by up to 7%, though the cases that depend most on the k-mesh weren't among them. In 4 cases VASP, on the same structures, differed by up to 0.02 eV in the barrier (at most 8%) and up to 0.13 eV in the binding energy (29% of that one)."], "members": [{"member": "graphene", "note": "In r²SCAN+rVV10 a minimum away from the opening lies 0.12 eV deeper.", "r²SCAN+rVV10": 1.67, "HSE06+rVV10": 1.62, "rev-vdW-DF2": 1.97, "RPBE": 1.42}, {"member": "monolayer h-BN", "note": "One end of the highest band was in another electronic state than its minimum, and 0.19 eV from it.", "r²SCAN+rVV10": 0.9, "HSE06+rVV10": 0.73, "rev-vdW-DF2": 0.94, "RPBE": 0.48}], "agreement": {"margin": 0.1, "all methods": {"on_each_member's_sign": {"agree": 2, "disagree": 0}, "on_each_pair's_order": {"agree": 1, "disagree": 0}}, "HSE06+rVV10 against r²SCAN+rVV10": {"on_each_member's_sign": {"agree": 2, "disagree": 0}, "on_each_pair's_order": {"agree": 1, "disagree": 0}, "mean_difference": -0.11, "mean_absolute_difference_as_percent_of_the_mean_size": 8.6, "mean_absolute_difference_in_changes_between_members_as_percent_of_their_mean_size": 15.6}, "rev-vdW-DF2 against r²SCAN+rVV10": {"on_each_member's_sign": {"agree": 2, "disagree": 0}, "on_each_pair's_order": {"agree": 1, "disagree": 0}, "mean_difference": 0.17, "mean_absolute_difference_as_percent_of_the_mean_size": 13.2, "mean_absolute_difference_in_changes_between_members_as_percent_of_their_mean_size": 33.8}, "RPBE against r²SCAN+rVV10": {"on_each_member's_sign": {"agree": 2, "disagree": 0}, "on_each_pair's_order": {"agree": 1, "disagree": 0}, "mean_difference": -0.335, "mean_absolute_difference_as_percent_of_the_mean_size": 26.1, "mean_absolute_difference_in_changes_between_members_as_percent_of_their_mean_size": 22.1}}}]}